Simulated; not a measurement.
{"formula": "ZnGaAlTe2Se2", "space_group": "P1", "property": "second-order optical susceptibility", "method": {"name": "r²SCAN perturbation theory to third order, for the electrons at low frequency with the ions held, on the structure from r²SCAN+rVV10", "program": "The DFT code, with our own scripts for the figures over directions", "known_error": "In our tests on 17 crystals with gaps over 1.5 eV in r²SCAN, a main entry was typically 15% from the one measured with infrared light and at worst 3 times it, in NaNO₂, and small entries were far rougher."}, "notes": ["The response has local fields but no excitons, and keeps r²SCAN's own gap, which is about 1.9 eV on its k-mesh, though a mesh can miss the band edges.", "d is half of χ⁽²⁾, in Voigt's notation with x along a, y along b and z normal to both. Symmetry, and Kleinman's at low frequency, gives the entries that aren't listed, and all change sign in the inverted crystal.", "A powder's d is Kurtz and Perry's root mean square over orientations, which ignores phase matching. The largest d is a size, without its sign.", "The values leave out spin–orbit coupling.", "The remaining notes are on the crystal's structure and ground state.", "The gap in r²SCAN+rVV10 is typically 20 to 30% too narrow, by our tests.", "With spin–orbit coupling a gap in r²SCAN+rVV10 is usually too narrow, so it needn't be nearer the real one than the gap without."], "structure": {"cell": {"a": 5.723, "b": 5.797, "c": 6.937, "alpha": 113.61, "beta": 113.95, "gamma": 90.07}, "sites": [["Zn", "1a", 0, 0, 0], ["Ga", "1a", 0.2709, 0.7668, 0.4972], ["Al", "1a", 0.4984, 0.5383, 0.9952], ["Te", "1a", 0.1018, 0.1502, 0.7266], ["Te", "1a", 0.8674, 0.3909, 0.2687], ["Se", "1a", 0.3927, 0.8989, 0.2526], ["Se", "1a", 0.6297, 0.6305, 0.741]], "relaxed_in": "r²SCAN+rVV10", "starting_structure": "a calculated one from the Open Quantum Materials Database"}, "values": {"powder_d_pm_per_V": 38.0, "largest_d_with_pump_and_harmonic_polarised_alike_pm_per_V": 61.1, "light_polarised_for_that_d": "at θ = 55° from z and φ = −53° from x", "d_pm_per_V": {"d14": -43.5, "d23": -8.1, "d32": 7.86, "d22": -7.34, "d31": -5.67, "d11": -5.59, "d12": 4.66, "d33": 2.34, "d13": -2.31, "d16": -1.19}, "refractive_indices_for_light_polarised": {"at θ = 83° from z and φ = 178° from x": 2.657, "at θ = 61° from z and φ = 84° from x": 2.677, "at θ = 30° from z and φ = −80° from x": 2.746}, "miller_ratio_pm_per_V": 0.155}, "ground_state": {"method": "r²SCAN+rVV10", "program": "dft", "energy_above_hull_meV_per_atom": 45, "magnetic_order": "none"}, "notes_on_the_results": {"notes": ["Miller's ratio is the powder's d over the cube of the mean linear susceptibility. The run bounds its own numerical error at 0.01 pm/V in an entry of d."]}, "run_times": {"this_property": ["r²SCAN DFPT Raman tensors and χ⁽²⁾ with their ground state (7 atoms, 4×4×4 k-mesh, 294-point k-mesh for the density and further k-points of its own for the field's response): 21 min on 16 vCPUs (Intel Xeon)."]}}